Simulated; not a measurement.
{"formula": "ZnS2", "space_group": "Pa-3", "property": "relaxed structure and ground state", "method": {"name": "r²SCAN", "program": "dft", "in_general": "The crystal is relaxed with density functional theory in a plane-wave PAW code, using r²SCAN, a meta-GGA functional, with spin. DFT starts from a learned potential's guess (PET-MAD or PET-OMat) where that lies near the starting structure, and from the starting structure too where the guess goes far. A few collinear magnetic orders are tried wherever a moment survives, and the relaxation keeps the starting symmetry unless such an order lowers it. All this is at 0 K, for perfectly ordered crystals, without zero-point energy, spin–orbit coupling, a Hubbard U or long-range dispersion forces."}, "structure": {"cell": {"a": 5.949}, "sites": [["Zn", "4a", 0, 0, 0], ["S", "8c", 0.3994, 0.3994, 0.3994]], "relaxed_in": "r²SCAN", "starting_structure": "a calculated one from the Materials Project", "before_relaxation": {"space_group": "Pa-3", "cell": {"a": 5.945}, "sites": [["Zn", "4a", 0, 0, 0], ["S", "8c", 0.3998, 0.3998, 0.3998]]}}, "values": {"volume_Å3_per_atom": 17.55, "density_g_per_cm3": 4.09, "formation_energy_eV_per_atom": -0.51, "cohesive_energy_eV_per_atom": 2.97, "band_gap_eV": 1.81, "least_direct_gap_eV": 2.01, "magnetic_order": "none"}, "notes_on_the_results": {"notes": ["Relaxed ZnS₂: space group Pa-3, 12 atoms in the primitive cell, 17.55 Å³ per atom, 4.09 g/cm³", "Neighbours: Zn has 6 S at 2.52 Å [ZnS₆ octahedron, angles 87 to 93°]. S has 1 S at 2.07 Å and 3 Zn at 2.52 Å.", "Formation energy: −0.510 eV per atom, from hcp Zn (space group P6_3/mmc) and orthorhombic S₈ (space group Fddd).", "Magnetism: no moments survive from a start with parallel spins.", "Band gap (r²SCAN): 1.81 eV, indirect, from Γ to a point near k = (0.23, 0.23, 0.23). The least direct gap is 2.01 eV, at Γ. Here k is in the reciprocal axes of the conventional cell."]}, "run_times": {"this_calculation": ["r²SCAN single point, 2 runs (12 atoms): 5 s (250 k-points) and 7 s (54 k-points, spin-polarised) on 4 vCPUs (AMD EPYC).", "r²SCAN relaxation (12 atoms, 54 k-points, 5 steps): 10 s on 4 vCPUs (AMD EPYC).", "r²SCAN single point with band energies, 2 runs (12 atoms, 54 k-points): 4 s (bands at 9 k-points) and 8 s (bands at 32 k-points) on 4 vCPUs (AMD EPYC).", "Together these used 2.3 vCPU-minutes."]}}